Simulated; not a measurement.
{"formula": "RbMgCl3", "space_group": "P6_3/mmc", "property": "Bader charges", "method": {"name": "r²SCAN+rVV10, with Bader's analysis of the density", "program": "our DFT code", "known_error": "In our tests on over 100 crystals, our DFT code's and VASP's mean charges of an element differed by 0.01 e in the median, and by about 0.3 e at most, in perchlorates, where our DFT code's match a calculation with all the electrons."}, "notes": ["A Bader charge is not an oxidation state: in a salt it's usually smaller, and in an alloy it also counts how the atoms share the space.", "Our own script averages the atoms' charges, and gives any maximum of the density on a bond between two like atoms of a non-metal or metalloid to those atoms.", "The remaining notes are on the crystal's structure and ground state.", "The gap of a halide in r²SCAN+rVV10 is typically 25 to 35% too narrow, by our tests."], "values": {"mean_charges_e": {"Rb": 0.88, "Mg": 1.74, "Cl": -0.88}, "mean_basin_volumes_Å3": {"Rb": 27.4, "Mg": 5.4, "Cl": 30.8}}, "structure": {"cell": {"a": 7.041, "c": 17.482}, "sites": [["Rb", "2b", 0, 0, 0.25], ["Rb", "4f", "1/3", "2/3", 0.0872], ["Mg", "2a", 0, 0, 0], ["Mg", "4f", "1/3", "2/3", 0.6608], ["Cl", "6h", 0.5063, 0.0126, 0.25], ["Cl", "12k", 0.166, 0.332, 0.5819]], "relaxed_in": "r²SCAN+rVV10", "starting_structure": "a measured one from the Crystallography Open Database"}, "ground_state": {"method": "r²SCAN+rVV10", "program": "our DFT code", "energy_above_hull_meV_per_atom": 0, "magnetic_order": "none"}, "run_times": {"this_property": ["Our DFT code, r²SCAN+rVV10 single point with Bader charges (30 atoms, 81 k-points): 18 s on 16 vCPUs (AMD EPYC)."]}}